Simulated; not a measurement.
{"formula": "V5SiB2", "space_group": "I4/mcm", "property": "relaxed structure and formation energy", "method": {"name": "r²SCAN", "program": "dft", "known_error": "On alloys and other crystals with few anions or none in our tests, it missed measured formation enthalpies by 0.05 eV per atom and volumes by 1.5% on average. Its competing phases and elements may have used one too. Put on one zero, their energies agreed within 0.13 meV per atom in nine of ten, but about one magnetic run in fifty ended in another state."}, "notes": ["A learned potential took the relaxation's first steps, and DFT finished it. No distortion of lower symmetry was looked for, except any that an order of spins or orbitals brings, so the crystal may be unstable against one.", "The hull is built from a list of measured and predicted phases of these elements, in the same method. Most of those were relaxed by a learned potential and then loosely by DFT, which in a few left the potential's cell as it was.", "In our tests the cohesive energies of 22 transition metals missed by 0.4 eV per atom on average, and a compound carries its elements' errors in proportion.", "The states at the Fermi level are averaged over about 0.1 eV.", "A label such as V1 counts that element's sites, in the structure's order.", "The formation energy is relative to bcc V, diamond Si and α-rhombohedral B.", "Our list of phases has no other structure of this formula, so none was compared."], "structure": {"cell": {"a": 5.754, "c": 10.697}, "sites": [["V", "4c", 0, 0, 0], ["V", "16l", 0.1696, 0.6696, 0.1372], ["Si", "4a", 0, 0, 0.25], ["B", "8h", 0.3847, 0.8847, 0]], "relaxed_in": "r²SCAN", "before_relaxation": {"source": "a measured one from the Crystallography Open Database", "space_group": "I4/mcm", "cell": {"a": 5.81, "c": 10.79}, "sites": [["V", "4c", 0, 0, 0], ["V", "16l", 0.16, 0.66, 0.143], ["Si", "4a", 0, 0, 0.25], ["B", "8h", 0.375, 0.875, 0]]}}, "values": {"formation_energy_eV_per_atom": -0.757, "energy_above_hull_meV_per_atom": 0, "cohesive_energy_eV_per_atom": 5.81, "band_gap_eV": 0.0, "states_at_fermi_level_per_eV_per_atom": 0.42, "unenhanced_sommerfeld_coefficient_mJ_per_K2_per_mol_of_atoms": 0.98, "density_g_per_cm3": 5.71, "volume_Å3_per_atom": 11.07, "magnetic_order": "none", "dimensions_of_bonding": 3, "is_polar": false, "nearest_neighbours_Å": {"B–B": 1.88, "V–B": 2.22, "V–Si": 2.45}, "neighbours": {"V1": "4 B at 2.31 Å, 8 V at 2.59 Å and 2 Si at 2.67 Å", "V2": "3 B (2 at 2.22 and 1 at 2.28 Å), 2 Si at 2.45 Å and 11 V at 2.59 to 3.10 Å", "Si": "10 V (8 at 2.45 and 2 at 2.67 Å)", "B": "1 B at 1.88 Å and 8 V (4 at 2.22, 2 at 2.28 and 2 at 2.31 Å)"}, "lowest_mixture_of_other_formulas": [{"formula": "V3B2", "space_group": "P4/mbm", "share_of_atoms": 0.625, "formation_energy_eV_per_atom": -0.796, "structure_is_from": "the Materials Project"}, {"formula": "V5Si3", "space_group": "I4/mcm", "share_of_atoms": 0.25, "formation_energy_eV_per_atom": -0.622, "structure_is_from": "the Materials Project"}, {"formula": "V3Si", "space_group": "Pm-3n", "share_of_atoms": 0.125, "formation_energy_eV_per_atom": -0.509, "structure_is_from": "the Materials Project"}], "energy_above_that_mixture_meV_per_atom": -41}, "measured": ["Measured at an unlisted temperature: a = 5.810 Å and c = 10.790 Å (Monatshefte für Chemie 88, 1048, 1958; COD 1510833). The relaxed volume is 2.8% smaller. In the measured cell, the relaxed fractional coordinates put every atom within 0.11 Å of its measured place.", "The measured linear thermal expansion is 8.3 × 10⁻⁶/K, along c, from 298 to 1,273 K, by high-temperature x-ray diffraction, on an arc-melted alloy (Rodrigues et al., Intermetallics, 2009). Expansion usually quickens as a crystal warms, so a value that takes in higher temperatures tends to lie above the one at 300 K.", "The measured linear thermal expansion is 8.8 × 10⁻⁶/K, in the basal plane, from 298 to 1,273 K, by high-temperature x-ray diffraction, on an arc-melted alloy (Rodrigues et al., Intermetallics, 2009). Expansion usually quickens as a crystal warms, so a value that takes in higher temperatures tends to lie above the one at 300 K.", "Measured: volume 11.38 Å³/atom (diffraction)."], "notes_on_the_results": {"notes": ["The relaxed crystal is itself among the listed phases, one from the Materials Project, and the Materials Project or the COD lists a sample in its space group.", "No lower state came from starting with parallel or opposed spins."]}, "run_times": {"relaxation_and_ground_state": ["r²SCAN single point, 6 runs (16 atoms): from 7 s (200 k-points, light settings) to 19 s (600 k-points) on 4 vCPUs (AMD EPYC), summing to 75 s.", "r²SCAN single point, 5 runs (spin-polarised, light settings): from 9 s (32 atoms, 100 k-points) to 16 s (16 atoms, 200 k-points) on 16 vCPUs (AMD EPYC), summing to 61 s.", "r²SCAN relaxation (16 atoms, 245 k-points, 5 steps): 8 s on 16 vCPUs (AMD EPYC).", "r²SCAN single point with band energies (16 atoms, 245 k-points, bands at 114 k-points): 19 s on 16 vCPUs (AMD EPYC).", "Together these used 28 vCPU-minutes."]}}